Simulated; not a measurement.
{"material": "P-6m2 LiPd(10-10) on Pnma Ru₂Si(001)", "family": "joints between two conductors", "design": {"substrate": "Ru2Si", "film": "LiPd", "fit": 1}, "method": "One abrupt interface between two stoichiometric slabs in vacuum, at 0 K, with the film strained to the substrate. Indices are on the axes of each space group's standard setting. Each crystal was relaxed beforehand in r²SCAN+rVV10 in VASP. The learned potential PET-MAD ranked its faces and endings, and with D3 chose the arrangement, and but for magnetic metals and some other magnets set the film's thinning and inner displacements and each slab's far face, which DFT holds as they are. r²SCAN+rVV10 in our DFT code (PAW, 480 eV, dipole correction) relaxed up to 6 Å on each side of the interface, and the same atoms of each slab alone, for up to three pairs of endings. The values are those of the pair with the highest work of separation less the cost of its two cuts, which is the potential's less what the bare slabs gain in DFT.", "check_against_measurements": {"summary": "The works were compared with published values for 30 pairs. The 6 pairs of solid elements, whose values rest on estimated surface energies, were 0.27 J/m² off (root mean square), but the 24 of a metal on a carbide, nitride or boride, mostly measured as liquid drops and then raised by 28% (the median by which the solid metals' calculated surface energies exceed their liquids' measured surface tensions), were 1.3 J/m² too high on average, and their differences hardly beat predicting none (1.15 against 1.26 J/m²). The work functions of 41 faces, nearly all of elements, were 0.31 eV off, and 0.11 eV too low on average. Works between other compounds, and the distance, are unchecked. About a fifth of the library was added after this comparison: most of its magnets, ordered alloys and semimetals, every crystal of over 24 atoms, and those with Pr, Nd or a noble gas.", "properties": {"work of separation": {"bar": "missed, with an error in a change of 1.18 J/m², against a bar of 0.45 and 1.44 for predicting no change", "least_change_taken_as_resolved": "1.45 J/m²"}, "contact potential": {"bar": "missed, with an error in a change of 0.41 eV, against a bar of 0.30 and 0.82 for predicting no change", "least_change_taken_as_resolved": "0.45 eV"}}}, "warnings": ["Nothing tests how far the two crystals would react in time, or whether this interface could be grown. Other faces, endings or oxygen contents can give very different values."], "substrate": {"formula": "Ru2Si", "space_group": "Pnma", "lattice_lengths_A": [5.26, 4.004, 7.383], "face": "(001)", "cells_in_the_ending": 1, "outer_planes_before_relaxing": "RuSi, Ru at 1.1 Å, Ru at 1.6 Å, RuSi at 2.6 Å", "on_the_relaxed_bare_face": "each element's outermost atom lies at a depth of 0.0 Å for Ru and 0.1 Å for Si", "bare_work_function_eV": 4.71}, "film": {"formula": "LiPd", "space_group": "P-6m2", "lattice_lengths_A": [2.76, 2.76, 4.127], "face": "(10-10)", "cells_in_the_ending": 1, "outer_planes_before_relaxing": "Pd, Li at 0.8 Å, Pd at 2.4 Å", "on_the_relaxed_bare_face": "each element's outermost atom lies at a depth of 0.0 Å for Pd and 0.6 Å for Li", "note": "The lattice lengths are the unstrained crystal's, and the bare levels the strained film's.", "bare_work_function_eV": 4.66}, "fit": "2 cells of LiPd(10-10) on 1 of Ru₂Si(001), with [0001] along [010], in 21.1 Å² and 44 atoms; the film is strained by −3.0% and −4.7% in the plane and +3.5% along its normal", "values": {"work_of_separation_J_per_m2": 3.77, "shortest_distance_across_A": 2.5, "contact_potential_eV": -0.05}, "standard_errors": {}, "definitions": {"work_of_separation_J_per_m2": "The energy to part the interface into two relaxed slabs, with the film still strained.", "shortest_distance_across_A": "The shortest distance between an atom of the substrate and one of the film.", "contact_potential_eV": "The film's work function less the substrate's, on the bare faces that join."}, "search": ["the learned potential PET-MAD, with D3's dispersion, relaxed 32 placings, and has a work of separation of 4.26 J/m² for this one", "Ru₂Si ends, before relaxing and in one cell of its face, in RuSi, Ru at 1.1 Å, Ru at 1.6 Å, RuSi at 2.6 Å", "LiPd ends, before relaxing and in one cell of its face, in Pd, Li at 0.8 Å, Pd at 2.4 Å"], "other_endings": [], "bonding": "shortest distance across 2.50 Å (Pd–Si, the film's atom first); contacts within 1.17 times their covalent radii and 0.7 Å of both atoms' shortest: Pd–Si 9.5 per nm² at 2.50 Å, Li–Ru 9.5 per nm² at 2.63–3.04 Å, Pd–Ru 33.2 per nm² at 2.69–3.11 Å, Li–Si 4.7 per nm² at 2.74 Å", "structure": {"cell_A": [[4.004, 0.0, 0.0], [0.0, 5.26, 0.0], [0.0, 0.0, 40.32]], "symbols": "Ru Si Ru Ru Si Ru Ru Si Ru Ru Si Ru Ru Si Ru Ru Si Ru Ru Si Ru Ru Si Ru Li Pd Li Pd Li Pd Li Pd Li Pd Li Pd Li Pd Li Pd Li Pd Li Pd", "substrate_atoms": 24, "positions_from_the_learned_potential_A": [[3.0, 4.01, 7.3], [3.0, 1.54, 7.41], [1.0, 5.18, 8.08], [1.0, 2.48, 8.57], [3.0, 3.62, 9.58], [3.0, 0.87, 9.76], [1.0, 4.38, 10.64], [1.0, 1.58, 10.93], [3.0, 2.71, 11.8], [3.0, 0.07, 12.33], [1.0, 4.21, 13.18], [1.0, 1.75, 13.42], [3.0, 3.51, 14.38], [3.0, 1.05, 14.62], [1.0, 5.19, 15.47], [1.0, 2.55, 16.01], [3.0, 3.68, 16.86], [3.0, 0.87, 17.11], [1.0, 4.41, 18.06], [1.0, 1.6, 18.26], [3.0, 2.7, 19.16], [3.0, 0.06, 19.72], [1.0, 3.97, 20.44], [1.0, 1.53, 20.64], [1.0, 2.02, 33.02], [3.01, 0.7, 31.94], [1.0, 0.72, 30.46], [3.0, 2.02, 29.5], [1.0, 2.02, 27.98], [3.0, 0.7, 27.03], [0.99, 0.77, 25.47], [3.0, 2.06, 24.62], [1.0, 4.82, 23.0], [3.0, 0.82, 22.27], [1.0, 4.65, 33.02], [3.01, 3.33, 31.94], [1.0, 3.35, 30.46], [3.0, 4.65, 29.5], [1.0, 4.65, 27.98], [3.0, 3.33, 27.06], [1.0, 3.42, 25.55], [3.0, 4.66, 24.57], [0.99, 2.29, 23.11], [3.0, 3.45, 21.84]], "relaxed_positions_A": [[3.0, 4.01, 7.3], [3.0, 1.54, 7.41], [1.0, 5.18, 8.08], [1.0, 2.48, 8.57], [3.0, 3.62, 9.58], [3.0, 0.87, 9.76], [1.0, 4.38, 10.64], [1.0, 1.58, 10.93], [3.0, 2.71, 11.8], [3.0, 0.07, 12.33], [1.0, 4.21, 13.18], [1.0, 1.75, 13.42], [3.0, 3.51, 14.38], [3.0, 1.05, 14.62], [1.0, 5.19, 15.47], [1.0, 2.57, 16.01], [3.0, 3.68, 16.88], [3.0, 0.87, 17.12], [1.0, 4.42, 18.07], [1.0, 1.63, 18.25], [3.0, 2.71, 19.17], [3.0, 0.03, 19.73], [1.0, 3.85, 20.42], [1.0, 1.42, 20.61], [1.0, 2.02, 33.09], [3.0, 0.7, 32.01], [1.0, 0.72, 30.53], [3.0, 2.02, 29.57], [1.0, 2.02, 28.05], [3.0, 0.7, 27.09], [1.0, 0.74, 25.53], [3.0, 2.05, 24.68], [1.0, 4.8, 22.99], [3.0, 0.82, 22.31], [1.0, 4.65, 33.09], [3.0, 3.34, 32.01], [1.0, 3.35, 30.53], [3.0, 4.66, 29.57], [1.0, 4.66, 28.05], [3.0, 3.34, 27.12], [1.0, 3.39, 25.59], [3.0, 4.65, 24.62], [1.0, 2.28, 23.1], [3.0, 3.44, 21.87]], "largest_force_eV_per_A": 0.05}, "run_times": ["structure search with the learned potential PET-MAD and D3 (44 atoms): 89 s on 16 vCPUs (Intel Xeon).", "r²SCAN+rVV10 relaxation of a slab in our DFT code, 3 runs (20 to 44 atoms): 39 to 127 s each on 16 vCPUs (AMD EPYC, Intel Xeon).", "r²SCAN+rVV10 single point of a slab in our DFT code, 3 runs (20 to 44 atoms): 22 to 91 s each on 16 vCPUs (Intel Xeon)."]}